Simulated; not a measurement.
{"formula": "C", "crystal": "diamond", "space_group": "Fd-3m", "property": "how much a point defect lowers the lattice thermal conductivity", "of": {"defect": "Cd on C's site", "site": "8a (0.125, 0.125, 0.125)", "charge": 1, "unpaired_electrons": 3, "guest's_distance_from_that_site_in_r²SCAN_Å": 0.0, "masses_amu": {"Cd": 112.4, "C": 12.0}, "1e20_per_cm3_as_percent_of_the_atoms": 0.056}, "series": ["Defects on C's site in diamond, at a charge of +1, as scatterers of heat", "Cd on C's site in diamond, at each charge, as a scatterer of heat", "Cd on C's site in different crystals, at a charge of +1, as a scatterer of heat"], "method": {"programs": "VASP 6.6.1 for the forces, phono3py 4.13 for three-phonon scattering and the Boltzmann equation, FourPhonon 1.3 for four-phonon scattering, and our own scripts for the sum over the three lowest branches, isotope scattering (by Tamura's formula), relaxations, force constants and T-matrix", "steps": ["The defect's spin and starting structure were taken from a separate search of ours in VASP, among several structures. By that search's energies in r²SCAN, set against HSE06's band edges, this is its stable charge for Fermi levels from 0.13 to 1.79 eV above the valence-band top, in a gap of 5.3 eV.", "It was relaxed in r²SCAN in supercells of 64 and 216 sites, and from r²SCAN's structure in HSE06 and in PBEsol in 64, each at that method's own lattice constants, in a uniform background charge, with its spin held. Since one k-point can distort a defect in the small supercell, r²SCAN relaxed it there with 4 symmetric ones, and the force that one alone then leaves was taken out of the other two methods' relaxations. Its distances and stretching constants are given for the large supercell in r²SCAN, and for the small one in the other two. ", "In each of those, force constants were calculated for the guest and its first neighbours, and for any far-moved or spin-bearing atoms and their neighbours, by moves of ±0.02 Å, with symmetry used for equivalent atoms. HSE06 and PBEsol take the change from the small supercell to the large one from r²SCAN. Further out, to about 7 Å, the change in the force constants comes from the defect's strain and the pure crystal's third-order constants.", "Each phonon's rate of scattering is the T-matrix's, which holds to all orders for one defect in an endless crystal (after Mingo and others, 2010). It's averaged over the defect's orientations, multiplied by the concentration, and added to the phonon's other rates. A rate that is given for a frequency is a weighted mean over the phonons within about 12% of it, each scaled to it as the fourth power (or within about 20% and as the square, for the pure crystal's). So near a sharp resonance it can be far from the rate at that very frequency. Mass and bonds interfere, so their separate parts don't add up to the whole. A resonance here is a frequency at which one scattering channel's phase shift rises through an odd multiple of π/2, where that channel scatters as strongly as it can. It may be sharp or very broad, and is counted only if the shift goes on by at least 0.1π before it falls back. The shifts are found with the crystal's spectrum smoothed over about 0.2% of its highest frequency, so a resonance that needs a sharper feature of that spectrum, such as a flat band's edge, isn't counted. In 200 tests on coarser grids of frequencies and wavevectors, 96% gave the same result within 3%. In the others the lowest resonance moved by up to 60%, or was found on only one grid.", "The pure crystal was relaxed in each method, at 0 K and with no thermal expansion. HSE06's was relaxed in r²SCAN with the hybrid's change in the forces and stress added, as found in a supercell of 64 atoms.", "Its harmonic force constants come from moving each atom by ±0.02 Å, in r²SCAN in a supercell of 216 atoms. HSE06's and PBEsol's are those, plus the method's own difference from r²SCAN in 64 atoms. Each supercell has one k-point, away from Γ, and a cutoff of 420 eV.", "Its third- and fourth-order constants were fitted to the forces in small, randomly shaken supercells, in r²SCAN and in PBEsol. HSE06 has no fit of its own. It takes r²SCAN's, with the third order multiplied by 1.06, the ratio of the two methods' cubic forces in one shaken supercell.", "The conductivity is the lattice's alone, with three-phonon, four-phonon and natural isotope scattering, and is a mean over directions unless one is named. Relaxation times were summed over a mesh of 29,791 wavevectors, except in the three lowest branches, which our own script summed over 6,000 distinct ones that crowd towards Γ. There the three- and four-phonon rates are interpolated, with the three-phonon ones near Γ calculated on meshes two and four times as fine. For longer waves than were calculated, both are taken to fall as the square of the frequency. What the full solution of the Boltzmann equation adds to the relaxation times' result was taken from a mesh of 9,261 wavevectors, and the tunnelling between branches was added."], "known_error": "This method missed our pass mark against measurements at 300 K. For 11 impurities that give few free carriers, r²SCAN's added thermal resistivity is typically off by a factor of 1.6, either way, where the mark was 1.5. The worst three are off by 2.5 to 3, and the conductivity itself typically by 22%. Of 21 pairs of their samples that differ clearly, 15 are in the right order. A twelfth impurity gave no result. It's much worse for dopants that give free carriers. For five in Si, 3C-SiC and GaN, the measured added resistivity is typically four times r²SCAN's, and can be far more, probably because the carriers' own scattering is left out. So these values aren't those of a crystal with that many free carriers. The change in the force constants is cut off beyond the nearest atoms, in every method alike. Against r²SCAN's own forces for a frozen sound wave, on ten dopants, that put the bonds' part of the scattering off by about 10% in the middle of the acoustic band, and by a typical factor of 1.5 (2.7 at worst) at the lowest frequencies tested, either way. Against published calculations of 12 defects, r²SCAN's added resistivity is within 40% for nine. For three shallow dopants it's about two to four times smaller than theirs, which we haven't explained."}, "results": {"r²SCAN": {"mean_conductivity_at_300_K_without_free_carriers_W_per_m_K": {"pure": 2250, "1e17 per cm³": 2230, "1e18 per cm³": 2080, "1e19 per cm³": 1460, "1e20 per cm³": 486, "1e21 per cm³": 113}, "defects_per_cm3_that_lower_it_by": {"a tenth": 1.5e+18, "half": 2.1e+19}, "with_1e20_defects_per_cm3": {"fall_at_300_K_percent": 78, "added_thermal_resistivity_at_300_K_m_K_per_kW": 1.6, "conductivity_at_300_K_with_part_of_the_scattering_W_per_m_K": {"the change of mass alone": 517, "the change of the bonds alone": 688}, "other_conductivities_W_per_m_K": {"at 200 K": {"pure": 4770, "with_defects": 610}, "at 400 K": {"pure": 1540, "with_defects": 454}, "at 600 K": {"pure": 964, "with_defects": 403}, "with boundaries that limit free paths to 20 nm, at 300 K": {"pure": 77.9, "with_defects": 62.3}, "with boundaries that limit free paths to 100 nm, at 300 K": {"pure": 314, "with_defects": 169}, "with boundaries that limit free paths to 1000 nm, at 300 K": {"pure": 1220, "with_defects": 322}}, "below_which_half_of_the_heat_is_carried_by_relaxation_times_at_300_K": {"frequency_THz": {"pure": 14}, "free_path_nm": {"pure": 500}}, "mean_scattering_rates_of_phonons_at_300_K_per_ns": {"4 THz": {"by_the_defects": 22, "by_their_mass_alone": 5.3, "by_their_bonds_alone": 0.45, "in_the_pure_crystal": 4.3}, "6 THz": {"by_the_defects": 250, "by_their_mass_alone": 84, "by_their_bonds_alone": 2.5, "in_the_pure_crystal": 8.7}, "8 THz": {"by_the_defects": 43, "by_their_mass_alone": 930, "by_their_bonds_alone": 11, "in_the_pure_crystal": 13}, "12 THz": {"by_the_defects": 50, "by_their_mass_alone": 110, "by_their_bonds_alone": 310, "in_the_pure_crystal": 19}, "16 THz": {"by_the_defects": 110, "by_their_mass_alone": 61, "by_their_bonds_alone": 130, "in_the_pure_crystal": 21}, "24 THz": {"by_the_defects": 120, "by_their_mass_alone": 76, "by_their_bonds_alone": 110, "in_the_pure_crystal": 40}}}, "lowest_resonance": {"frequency_THz": 5.2}, "the_guest's_neighbours": [{"to": "4 C", "distance_Å": 1.93, "stretching_constant_eV_per_Å2": 23.4}], "C's_neighbours_in_the_pure_crystal": [{"to": "4 C", "distance_Å": 1.54, "stretching_constant_eV_per_Å2": 13.8}], "principal_stiffnesses_against_moving_that_atom_alone_eV_per_Å2": {"Cd": [36.7, 36.7, 36.7], "C in the pure crystal": [46.2, 46.2, 46.2]}}, "HSE06": {"mean_conductivity_at_300_K_without_free_carriers_W_per_m_K": {"pure": 2510, "1e17 per cm³": 2480, "1e18 per cm³": 2310, "1e19 per cm³": 1600, "1e20 per cm³": 530, "1e21 per cm³": 122}, "defects_per_cm3_that_lower_it_by": {"a tenth": 1.4e+18, "half": 2e+19}, "with_1e20_defects_per_cm3": {"fall_at_300_K_percent": 79, "added_thermal_resistivity_at_300_K_m_K_per_kW": 1.5, "conductivity_at_300_K_with_part_of_the_scattering_W_per_m_K": {"the change of mass alone": 552, "the change of the bonds alone": 773}, "other_conductivities_W_per_m_K": {"at 200 K": {"pure": 5440, "with_defects": 663}, "at 400 K": {"pure": 1700, "with_defects": 495}, "at 600 K": {"pure": 1060, "with_defects": 441}, "with boundaries that limit free paths to 20 nm, at 300 K": {"pure": 79.3, "with_defects": 63.9}, "with boundaries that limit free paths to 100 nm, at 300 K": {"pure": 323, "with_defects": 176}, "with boundaries that limit free paths to 1000 nm, at 300 K": {"pure": 1300, "with_defects": 343}}, "below_which_half_of_the_heat_is_carried_by_relaxation_times_at_300_K": {"frequency_THz": {"pure": 14}, "free_path_nm": {"pure": 580}}, "mean_scattering_rates_of_phonons_at_300_K_per_ns": {"4 THz": {"by_the_defects": 22, "by_their_mass_alone": 4.9, "by_their_bonds_alone": 0.44, "in_the_pure_crystal": 3.3}, "6 THz": {"by_the_defects": 210, "by_their_mass_alone": 73, "by_their_bonds_alone": 2.5, "in_the_pure_crystal": 6.9}, "8 THz": {"by_the_defects": 39, "by_their_mass_alone": 920, "by_their_bonds_alone": 11, "in_the_pure_crystal": 11}, "12 THz": {"by_the_defects": 47, "by_their_mass_alone": 120, "by_their_bonds_alone": 320, "in_the_pure_crystal": 17}, "16 THz": {"by_the_defects": 110, "by_their_mass_alone": 63, "by_their_bonds_alone": 130, "in_the_pure_crystal": 19}, "24 THz": {"by_the_defects": 120, "by_their_mass_alone": 75, "by_their_bonds_alone": 110, "in_the_pure_crystal": 38}}}, "lowest_resonance": {"frequency_THz": 5.2}, "the_guest's_neighbours": [{"to": "4 C", "distance_Å": 1.91, "stretching_constant_eV_per_Å2": 25.1}], "C's_neighbours_in_the_pure_crystal": [{"to": "4 C", "distance_Å": 1.53, "stretching_constant_eV_per_Å2": 15.6}], "principal_stiffnesses_against_moving_that_atom_alone_eV_per_Å2": {"Cd": [37.4, 37.5, 37.5], "C in the pure crystal": [48.9, 48.9, 48.9]}}, "PBEsol": {"mean_conductivity_at_300_K_without_free_carriers_W_per_m_K": {"pure": 2220, "1e17 per cm³": 2190, "1e18 per cm³": 2050, "1e19 per cm³": 1430, "1e20 per cm³": 480, "1e21 per cm³": 111}, "defects_per_cm3_that_lower_it_by": {"a tenth": 1.4e+18, "half": 2e+19}, "with_1e20_defects_per_cm3": {"fall_at_300_K_percent": 78, "added_thermal_resistivity_at_300_K_m_K_per_kW": 1.6, "conductivity_at_300_K_with_part_of_the_scattering_W_per_m_K": {"the change of mass alone": 517, "the change of the bonds alone": 697}, "other_conductivities_W_per_m_K": {"at 200 K": {"pure": 4770, "with_defects": 610}, "at 400 K": {"pure": 1510, "with_defects": 446}, "at 600 K": {"pure": 934, "with_defects": 394}, "with boundaries that limit free paths to 20 nm, at 300 K": {"pure": 79.5, "with_defects": 63.3}, "with boundaries that limit free paths to 100 nm, at 300 K": {"pure": 319, "with_defects": 170}, "with boundaries that limit free paths to 1000 nm, at 300 K": {"pure": 1210, "with_defects": 319}}, "below_which_half_of_the_heat_is_carried_by_relaxation_times_at_300_K": {"frequency_THz": {"pure": 14}, "free_path_nm": {"pure": 490}}, "mean_scattering_rates_of_phonons_at_300_K_per_ns": {"4 THz": {"by_the_defects": 22, "by_their_mass_alone": 5.7, "by_their_bonds_alone": 0.48, "in_the_pure_crystal": 4.1}, "6 THz": {"by_the_defects": 290, "by_their_mass_alone": 98, "by_their_bonds_alone": 2.6, "in_the_pure_crystal": 8.2}, "8 THz": {"by_the_defects": 45, "by_their_mass_alone": 870, "by_their_bonds_alone": 10, "in_the_pure_crystal": 13}, "12 THz": {"by_the_defects": 52, "by_their_mass_alone": 100, "by_their_bonds_alone": 260, "in_the_pure_crystal": 19}, "16 THz": {"by_the_defects": 120, "by_their_mass_alone": 60, "by_their_bonds_alone": 140, "in_the_pure_crystal": 22}, "24 THz": {"by_the_defects": 120, "by_their_mass_alone": 80, "by_their_bonds_alone": 100, "in_the_pure_crystal": 42}}}, "lowest_resonance": {"frequency_THz": 5.2}, "the_guest's_neighbours": [{"to": "4 C", "distance_Å": 1.92, "stretching_constant_eV_per_Å2": 24.1}], "C's_neighbours_in_the_pure_crystal": [{"to": "4 C", "distance_Å": 1.54, "stretching_constant_eV_per_Å2": 14.2}], "principal_stiffnesses_against_moving_that_atom_alone_eV_per_Å2": {"Cd": [35.9, 36.4, 36.4], "C in the pure crystal": [45.1, 45.1, 45.1]}}}, "agreement": "At 300 K, 1e20 of these defects per cm³ lower the mean conductivity by 78% in r²SCAN, 79% in HSE06 and 78% in PBEsol. So the methods agree closely on the added resistivity, whose largest value is 1.10 times the smallest. Beside that of the C that it replaces, the guest's mean stiffness is 21% lower in r²SCAN, 23% lower in HSE06 and 20% lower in PBEsol. In r²SCAN the changes of mass and of the bonds scatter about equally; in HSE06 and PBEsol the change of mass alone scatters more than that of the bonds. The lowest resonance is at 5.2 THz in r²SCAN, 5.2 THz in HSE06 and 5.2 THz in PBEsol.", "structure": {"host": {"cell_in_Å": {"r²SCAN": {"a": 3.561}, "HSE06": {"a": 3.543}, "PBEsol": {"a": 3.555}}, "sites_in_r²SCAN": [["C", "8a", 0.125, 0.125, 0.125]], "origin_choice": 2, "starting_structure": "a measured one from the Crystallography Open Database"}, "the_guest's_place_in_r²SCAN_as_fractions_of_the_cell": [0.125, 0.125, 0.125], "nearby_atoms_in_r²SCAN_in_Å_from_the_guest_with_x_along_a_and_y_in_the_plane_of_a_and_b": [["Cd", 0.0, 0.0, 0.0], ["C", 1.11, -1.11, 1.11], ["C", 1.11, 1.11, -1.11], ["C", -1.11, 1.11, 1.11], ["C", -1.11, -1.11, -1.11], ["C", -0.02, 1.83, 1.83], ["C", -0.02, -1.83, -1.83], ["C", -1.83, -1.83, -0.02], ["C", -1.83, 0.02, 1.83], ["C", 1.83, 1.83, -0.02], ["C", 1.83, 0.02, -1.83], ["C", 0.02, 1.83, -1.83], ["C", -1.83, -0.02, -1.83], ["C", -1.83, 1.83, 0.02], ["C", 0.02, -1.83, 1.83], ["C", 1.83, -1.83, 0.02], ["C", 1.83, -0.02, 1.83]]}, "notes": {"on all the methods": ["These values are for this defect alone, spread at random, with no clusters or precipitates. The higher concentrations may be far more than the crystal can dissolve.", "A charged defect comes with free carriers or with other defects that balance its charge, and their own scattering is left out, as is any heat that carriers conduct. For a shallow dopant, the free carriers can scatter more than the dopant does.", "Scattering by the defect's spin, or by its hopping between equivalent distortions, is left out.", "In r²SCAN the defect has less symmetry in the small supercell than in the large one. So where HSE06 and PBEsol split neighbours or stiffnesses that are alike in r²SCAN, that's probably their small supercell's doing.", "Spin–orbit coupling is left out.", "In r²SCAN, the added resistivity at 1e20 per cm³ changes by 1.1% without the finest mesh of wavevectors, by relaxation times.", "In the small supercell, one k-point leaves a force of up to 0.27 eV/Å in r²SCAN on the structure that was relaxed with several. So the defect feels its periodic images strongly there, and the other methods' differences from r²SCAN are less sure.", "The pure crystal's own force constants and scattering rates were calculated once beforehand, in 65 core-hours, which the runs below leave out.", "VASP prints its BRMIX warning once in a charged cell's first, rough run, since that starts from neutral atoms' density. That one is harmless."]}, "run_times": ["r²SCAN relaxation in VASP, 2 runs (64 to 216 atoms): 302 to 563 s each on 32 vCPUs (AMD EPYC, Intel Xeon).", "r²SCAN relaxation in VASP (64 atoms): 51 s on 16 vCPUs (AMD EPYC).", "r²SCAN force constants in VASP (64 atoms): 696 s on 16 vCPUs (AMD EPYC).", "the change in the force constants, and the supercell's stability, 4 runs: 2 to 3 s each on 4 vCPUs (AMD EPYC, Intel Xeon).", "r²SCAN force constants in VASP, 3 runs (216 atoms): 908 to 1,087 s each on 32 vCPUs (AMD EPYC).", "the T-matrix, and the Boltzmann equation in phono3py, 3 runs: 307 to 412 s each on 16 vCPUs (AMD EPYC, Intel Xeon).", "the scattering's phase shifts, for any resonances, 3 runs: 91 to 95 s each on 16 vCPUs (Intel Xeon).", "HSE06 relaxation in VASP (64 atoms): 409 s on 16 vCPUs (AMD EPYC).", "HSE06 single point, with the orbitals' phases, in VASP (64 atoms): 125 s on 16 vCPUs (Intel Xeon).", "HSE06 force constants in VASP (64 atoms): 1,872 s on 16 vCPUs (Intel Xeon).", "PBEsol relaxation in VASP (64 atoms): 52 s on 16 vCPUs (Intel Xeon).", "PBEsol force constants in VASP (64 atoms): 219 s on 16 vCPUs (AMD EPYC)."]}